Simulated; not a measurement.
{"formula": "TiPdPtGa", "space_group": "I-4m2", "property": "magnetic moments under pressure", "method": {"name": "r²SCAN, from cells of slightly less and more volume with the shape and atoms relaxed, at 0 K", "program": "dft", "known_error": "In our tests of r²SCAN on three strongly magnetic metals, the net moment's fall with pressure was within 12% of the measured one in two of them, but three times too small in YFe₂, and in 29 crystals whose d ln m/d ln V was 1 or more, another meta-GGA found no magnetic order in half, and typically differed by a factor of two in the rest."}, "notes": ["The values leave out spin–orbit coupling.", "The remaining notes are on the crystal's structure and ground state.", "r²SCAN can give a metal moments that are too large, or that the real one lacks, and can choose the wrong order."], "structure": {"cell": {"a": 4.025, "c": 7.368}, "sites": [["Ti", "2a", 0, 0, 0], ["Pd", "2c", 0, 0.5, 0.25], ["Pt", "2d", 0, 0.5, 0.75], ["Ga", "2b", 0, 0, 0.5]], "relaxed_in": "r²SCAN", "starting_structure": "a calculated one from the Alexandria database"}, "values": {"log_moment_slope_with_log_volume": 0.13, "hydrostatic_bulk_modulus_GPa": 188}, "ground_state": {"method": "r²SCAN", "program": "dft", "energy_above_hull_meV_per_atom": 42, "magnetic_order": "ferromagnetic"}, "notes_on_the_results": {"notes": ["With 2% less and more volume (steps of 0.02 in ln V), and the shape and atoms relaxed, in the same magnetic order, the pressure changes by +3.93 and −3.57 GPa, which is a bulk modulus of 188 GPa. Each 1% of volume changes a by 0.40% and c by 0.19%.", "The integral of the spin density's size, which is 0.24 μB per atom, changes by −0.35% when squeezed and by +0.18% when stretched, so d ln m/d ln V is 0.13. The net moment changes by −0.003 and +0.001 μB per formula unit."]}, "run_times": {"this_property": ["r²SCAN relaxation in a fixed cell, 7 runs (4 atoms, 3,456 k-points, spin-polarised, 1 step): 11 to 26 s each on 16 vCPUs, summing to 99 s."]}}